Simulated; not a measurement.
{"material": "amorphous Hf₈₂Mg₁₀La₈ oxide", "nominal_atomic_percent": {"Hf": 28.67, "La": 2.8, "Mg": 3.5, "O": 65.03}, "how_its_cells_were_made": "The learned potential PET-MAD-S 1.6 cooled 6 melts of about 100 atoms (starting temperature 4200 to 4500 K) at 93 to 98 K/ps, with its pressure corrected to DFT's, to 45% of their starting temperature, and then to 300 K in a few ps. VASP, in r²SCAN+rVV10 without spin, then relaxed each glass's atoms and volume at 0 K. Springs kept the hot anions from pairing. So fast a quench leaves more disorder than a real glass has, and the composition may really crystallise or unmix.", "cells": 6, "density": {"method": "The volume that VASP's r²SCAN+rVV10 gave after the learned potential's quench.", "known_error": "It was 4% from the measured density (root mean square) in 45 oxide glasses and dense films.", "g_per_cm3": 8.95}, "thermal_conductivity": {"method": "Calculated by the harmonic theory of Allen and Feldman, in r²SCAN+rVV10 without spin, by our plane-wave PAW DFT code. That relaxed each cell's atoms again at its volume, to 0.003 eV/Å, and found its force constants by perturbation theory, at 500 eV and Γ. They were interpolated to 4×4×4 wavevectors, with the long-ranged forces of the Born charges. A mode's diffusivity sums its couplings to the others by the heat flux, and we gave that sum's delta function a Gaussian's standard deviation of 1.1 meV, which is four spacings of the lower half of the modes. The modes have Bose–Einstein statistics, and the structure is frozen at every temperature. Anharmonicity, the long free paths of sound waves, any electrons' heat and a film's interfaces are left out.", "known_error": "It usually reads low, and it failed its check on films. For about 55 bulk oxide glasses at room temperature, it gave a median 0.8 of the measured value, and 0.65 to 1.1 for eight in ten. About a quarter of those were measured as diffusivities, which we multiplied by our own heat capacities. For 19 oxide and nitride films the median was 0.8 too, but that range was 0.5 to 1.6, and it predicted the changes between one laboratory's films no better than assuming none. In–Zn and In–Ga–Zn oxides read 0.45 to 0.75, and no oxide of Hf or Zr could be checked. Other temperatures are nearly unchecked, and the cold values can be much lower still, as Si₃N₄'s was at 100 K.", "numerical_tests": "In tests on three to fourteen oxide cells each, other k-points, a higher cutoff or HSE06 moved the value at 300 K by under 2%. Twice the atoms moved Al₂O₃'s by 2%, and SiO₂'s by −1 ± 8%. VASP's force constants, with our own sum, agreed within 3% in two cells.", "cautions": ["Some of these results are doubtful; see the notes after them."], "at_300_k_w_per_m_k": 0.845, "its_standard_error_over_the_cells": 0.006, "by_cell_at_300_k_w_per_m_k": {"1": 0.822, "2": 0.862, "3": 0.855, "4": 0.837, "5": 0.842, "6": 0.853}, "thermal_diffusivity_at_300_k_mm2_per_s": 0.329, "by_temperature_w_per_m_k": {"100 K": 0.413, "150 K": 0.573, "200 K": 0.694, "250 K": 0.782, "300 K": 0.845, "400 K": 0.923, "500 K": 0.966, "600 K": 0.991}, "notes_on_the_results": {"cautions": ["In cell 1, some interpolated modes away from Γ are imaginary, and are left out."]}}, "minimum_thermal_conductivity": {"method": "Cahill and Pohl's formula, for comparison, with the speeds of sound from Voigt's averages of VASP's r²SCAN+rVV10 elastic constants. For those a learned potential proposed how the ions follow a strain.", "known_error": "For about 75 oxides and nitrides, the value at 300 K was a median 1.0 times the measured one, and 0.7 to 1.6 for eight in ten. Such cells' Young's moduli average about a fifth under the measured ones, so the speeds are probably a tenth low.", "longitudinal_and_transverse_speeds_km_per_s": [4.81, 2.5], "at_300_k_w_per_m_k": 0.92, "at_high_temperature_w_per_m_k": 1.0}, "thermodynamics": {"method": "Our harmonic sums over the same r²SCAN+rVV10 modes of our DFT code, at constant volume.", "known_error": "They weren't checked against measurements. They leave out anharmonicity, expansion, the glass transition and the configurational entropy.", "heat_capacity_j_per_g_k": {"100 K": 0.121, "150 K": 0.18, "200 K": 0.227, "250 K": 0.262, "300 K": 0.287, "400 K": 0.319, "500 K": 0.337, "600 K": 0.348}, "vibrational_entropy_at_300_k_j_per_k_and_mole_of_atoms": 20.5, "zero_point_energy_mev_per_atom": 66.6}, "vibrations": {"method": "Our sums over the same harmonic r²SCAN+rVV10 modes and Allen–Feldman diffusivities of our DFT code, with the cells pooled. A participation ratio is 1 where all atoms share a mode's energy equally.", "known_error": "They weren't checked against measurements. In four cells of various glasses, VASP's wavenumbers agreed within about 5 cm⁻¹ (root mean square). So small a cell describes the lowest band poorly, and overstates a localised mode's participation ratio.", "columns": ["per cent of the modes", "their mean diffusivity in mm²/s", "per cent of the conductivity at 300 K", "their mean participation ratio at Γ", "per cent of the infrared intensity at Γ, by the Born charges of every cell"], "by_wavenumber_per_cm": {"0 to 50": [1.8, 0.793, 5.7, 0.16, 0.2], "50 to 100": [8.6, 0.454, 15.4, 0.23, 0.9], "100 to 150": [10.4, 0.38, 15.2, 0.26, 1.6], "150 to 200": [8.8, 0.324, 10.7, 0.32, 3.4], "200 to 250": [8.0, 0.247, 7.1, 0.34, 7.2], "250 to 300": [6.8, 0.267, 6.3, 0.34, 12.3], "300 to 350": [7.1, 0.296, 6.9, 0.34, 17.2], "350 to 400": [6.7, 0.312, 6.4, 0.34, 13.8], "400 to 450": [7.2, 0.325, 6.6, 0.35, 14.1], "450 to 500": [7.1, 0.317, 5.9, 0.34, 9.1], "500 to 550": [6.6, 0.288, 4.6, 0.31, 6.9], "550 to 600": [6.0, 0.281, 3.7, 0.29, 5.1], "600 to 650": [4.5, 0.261, 2.3, 0.27, 2.9], "650 to 700": [3.5, 0.256, 1.6, 0.26, 2.0], "700 to 750": [3.5, 0.203, 1.1, 0.22, 1.4], "750 to 800": [2.4, 0.126, 0.4, 0.14, 1.1], "800 to 850": [1.0, 0.063, 0.1, 0.05, 0.7], "850 to 900": [0.1, 0.017, 0.0, 0.02, 0.1]}}, "dielectric_response": {"method": "Perturbation theory in r²SCAN+rVV10 by our DFT code, on a shifted 2×2×2 mesh, with the ions' part from the harmonic modes at Γ. One soft mode can dominate that part in a cell, so these are medians over every cell.", "known_error": "These weren't themselves checked against measurements. In 356 oxide cells both constants were a median 2% above those of a method in VASP, whose static constant erred by about 25% against measured oxides. That one was 1.6 to 1.8 times too high for five of nine films with much La or Zr, and only 0.4 to 0.6 of the four highest measured constants, those of Nb₂O₅, SrTa₂O₆, LaLuO₃ and a bismuth borate.", "electronic_dielectric_constant": 4.31, "static_dielectric_constant": 20.9, "mean_born_charges_e": {"Hf": 4.94, "La": 4.37, "Mg": 2.18, "O": -2.48}}, "run_times": ["r²SCAN+rVV10 relaxation, perturbation theory with a field and Allen–Feldman sums in our DFT code, 6 runs (98 to 103 atoms): 779 to 991 s each on 16 vCPUs (AMD EPYC)."]}